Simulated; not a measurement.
{"formula": "Sr4AsCl5", "space_group": "C2/m", "property": "relaxed structure and formation energy", "method": {"name": "r²SCAN+rVV10", "program": "dft"}, "notes": ["A learned potential took the relaxation's first steps, and DFT finished it. No distortion of lower symmetry was looked for, except any that an order of spins or orbitals brings, so the crystal may be unstable against one.", "The hull is built from a list of measured and predicted phases of these elements, in the same method. Most of those were relaxed by a learned potential and then loosely by DFT, which in a few left the potential's cell as it was.", "A label such as Sr1 counts that element's sites, in the structure's order.", "The formation energy is relative to fcc Sr (ferromagnetic in r²SCAN+rVV10, unlike the real metal; the moments lower that metal by about 8 meV per Sr atom), grey As and Cl₂ molecules.", "Our list of phases has no other structure of this formula, so none was compared.", "The gap of a halide in r²SCAN+rVV10 is typically 25 to 35% too narrow, by our tests."], "values": {"formation_energy_eV_per_atom": -2.517, "energy_above_hull_meV_per_atom": 48, "cohesive_energy_eV_per_atom": 4.26, "band_gap_eV": 2.39, "gap_is_direct": false, "least_direct_gap_eV": 2.41, "density_g_per_cm3": 3.24, "volume_Å3_per_atom": 30.87, "magnetic_order": "none", "dimensions_of_bonding": 3, "is_polar": false, "nearest_neighbours_Å": {"Sr–Cl": 2.88, "Sr–As": 3.06}, "neighbours": {"Sr1": "6 Cl (5 at 2.88 to 3.00 and 1 at 3.56 Å) and 1 As at 3.06 Å", "Sr2": "4 Cl (1 at 2.92, 1 at 2.98 and 2 at 3.08 Å) and 2 As at 3.08 Å [distorted SrCl₄As₂ trigonal prism]", "As": "6 Sr (2 at 3.06 and 4 at 3.08 Å)", "Cl1": "6 Sr (4 at 3.08 and 2 at 3.56 Å)", "Cl2": "4 Sr (1 at 2.92, 1 at 2.97 and 2 at 3.00 Å)", "Cl3": "3 Sr (2 at 2.88 and 1 at 2.98 Å)"}, "lowest_mixture_of_other_formulas": [{"formula": "SrCl2", "space_group": "Pnma", "share_of_atoms": 0.6, "formation_energy_eV_per_atom": -2.932, "structure_is_by_analogy": true}, {"formula": "Sr2AsCl", "space_group": "I4_1/amd", "share_of_atoms": 0.4, "formation_energy_eV_per_atom": -2.015, "structure_is_from": "our own calculations"}], "energy_above_that_mixture_meV_per_atom": 48}, "structure": {"cell": {"a": 18.401, "b": 4.454, "c": 7.586, "beta": 96.84}, "sites": [["Sr", "4i", 0.1473, 0, 0.8501], ["Sr", "4i", 0.4476, 0, 0.7351], ["As", "2a", 0, 0, 0], ["Cl", "2c", 0, 0, 0.5], ["Cl", "4i", 0.31, 0, 0.8923], ["Cl", "4i", 0.3505, 0, 0.3909]], "relaxed_in": "r²SCAN+rVV10", "before_relaxation": {"source": "a calculated one from the Alexandria database", "space_group": "C2/m", "cell": {"a": 18.644, "b": 4.54, "c": 7.742, "beta": 93.97}, "sites": [["Sr", "4i", 0.1494, 0, 0.8585], ["Sr", "4i", 0.4557, 0, 0.7377], ["As", "2a", 0, 0, 0], ["Cl", "2c", 0, 0, 0.5], ["Cl", "4i", 0.3122, 0, 0.8885], ["Cl", "4i", 0.3632, 0, 0.3767]]}}, "notes_on_the_results": {"notes": ["Through its 1 As and 6 Cl, Sr1 shares edges with 10 Sr, and corners with 3 Sr. Through its 2 As and 4 Cl, Sr2 shares edges with 10 Sr, and corners with 5 Sr (Sr–Cl/As–Sr 150 to 180°).", "The SrCl₂ in the mixture lies 9 meV per atom below a measured form, which is in space group Fm-3m (COD 1541509).", "No moments survive from a start with parallel spins.", "The band gap is indirect, from Γ to the zone-boundary point k = (1, 0, 0). The least direct gap lies at the zone-boundary point k = (1, 0, 0). Here k is in the reciprocal axes of the conventional cell."], "on_the_method": {"known_error": "On compounds with a large volume per atom in our tests, it missed measured formation enthalpies by 0.06 eV per atom and volumes by 1.7% on average. Its competing phases and elements may have used any of our builds. Put on one zero, their energies agreed within 0.13 meV per atom in nine of ten, but about one magnetic run in fifty ended in another state."}}, "run_times": {"relaxation_and_ground_state": ["The learned potential PET-MAD, first guess at the structure, which DFT may not use (10 atoms): 14 s on 4 vCPUs (AMD EPYC).", "r²SCAN+rVV10 single point (10 atoms, 36 k-points, spin-polarised): 15 s on 4 vCPUs (Intel Xeon).", "r²SCAN+rVV10 single point (10 atoms, 144 k-points): 10 s on 16 vCPUs (Intel Xeon).", "r²SCAN+rVV10 relaxation (10 atoms, 36 k-points, 7 steps): 14 s on 16 vCPUs (Intel Xeon).", "r²SCAN+rVV10 single point with band energies (10 atoms, 36 k-points, bands at 85 k-points): 11 s on 16 vCPUs (Intel Xeon).", "r²SCAN+rVV10 single point with band energies (10 atoms, 36 k-points, bands at 10 k-points): 10 s on 4 vCPUs (Intel Xeon).", "Together these used 12 vCPU-minutes."]}}